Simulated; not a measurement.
{"formula": "CsSr2NpO5", "space_group": "Immm", "property": "relaxed structure and formation energy", "method": {"name": "r²SCAN+U (U = 1 eV on Np)", "program": "dft", "known_error": "On 18 oxides and halides of Np and Pu in our tests, each left out of the fit of its elements' energies, it missed measured formation enthalpies by 0.04 eV per atom on average, but, partly against estimated enthalpies, it put some halides 0.05 to 0.27 too low."}, "notes": ["A learned potential took the relaxation's first steps, and DFT finished it. No distortion of lower symmetry was looked for, except any that an order of spins or orbitals brings, so the crystal may be unstable against one.", "The values with spin–orbit coupling rest on a further run, with no atom moved and the spins started along c. All the others leave it out.", "The hull is built from a list of measured and predicted phases of these elements, in the same method. Most of those were relaxed by a learned potential and then loosely by DFT, which in a few left the potential's cell as it was.", "The energies of the metals with a U, and of O₂, F₂ and Cl₂, each have a shift that is fitted to measured formation enthalpies.", "A label such as O1 counts that element's sites, in the structure's order.", "The formation energy is relative to bcc Cs, fcc Sr (ferromagnetic in r²SCAN, unlike the real metal; the moments lower that metal by about 8 meV per Sr atom), Np's fitted energy and O₂'s fitted energy.", "Our list of phases has no other structure of this formula, so none was compared.", "The moments on neptunium are the spins alone, without the orbital moment, which opposes the spin and is usually as large or larger. The real moments on neptunium, and their order, may be quite different, or they may vanish.", "Neptunium has no stable isotope, so this crystal is radioactive.", "Its gap is called direct or indirect in the zone of the magnetic cell, which is twice as large as the crystal's primitive cell and folds its bands.", "The formation energy isn't corrected for spin–orbit coupling.", "In our tests on NpO₂ and PuO₂, the gap in r²SCAN+U was 0.9 to 1.4 eV too narrow (against the measured gaps in McCleskey et al., J. Appl. Phys. 113, 013515, 2013).", "With spin–orbit coupling a gap in r²SCAN+U is usually too narrow, so it needn't be nearer the real one than the gap without.", "r²SCAN+U can choose the wrong magnetic order, or give one to a crystal that really has none."], "caution": "Some of these results are doubtful; see the notes after them.", "structure": {"cell": {"a": 4.42, "b": 6.458, "c": 11.578}, "sites": [["Cs", "2a", 0, 0, 0], ["Sr", "4j", 0.5, 0, 0.277], ["Np", "2c", 0.5, 0.5, 0], ["O", "2d", 0.5, 0, 0.5], ["O", "8l", 0, 0.2148, 0.3614]], "relaxed_in": "r²SCAN+U (U = 1 eV on Np)", "before_relaxation": {"source": "a calculated one from the Alexandria database", "space_group": "Immm", "cell": {"a": 4.394, "b": 6.529, "c": 11.706}, "sites": [["Cs", "2a", 0, 0, 0], ["Sr", "4j", 0.5, 0, 0.2764], ["Np", "2c", 0.5, 0.5, 0], ["O", "2d", 0.5, 0, 0.5], ["O", "8l", 0, 0.2155, 0.3626]]}}, "values": {"formation_energy_eV_per_atom": -2.997, "energy_above_hull_meV_per_atom": 21, "band_gap_eV": 1.96, "gap_is_direct": true, "least_direct_gap_eV": 1.96, "density_g_per_cm3": 6.28, "volume_Å3_per_atom": 18.36, "magnetic_order": "antiferromagnetic", "kind_of_order_is_decided_in_this_method": true, "net_moment_μB_per_formula_unit": 0.0, "band_gap_with_spin_orbit_eV": 1.7, "dimensions_of_bonding": 3, "is_polar": false, "nearest_neighbours_Å": {"Np–O": 2.12, "Sr–O": 2.44, "Cs–O": 3.23}, "neighbours": {"Cs": "10 O (2 at 3.23 and 8 at 3.29 Å)", "Sr": "7 O (2 at 2.44, 1 at 2.58 and 4 at 2.79 Å)", "Np": "6 O (4 at 2.12 and 2 at 2.21 Å) [NpO₆ octahedron, angles 82 to 98°]", "O1": "2 Np at 2.21 Å (180° apart), 2 Sr at 2.58 Å and 2 Cs at 3.23 Å", "O2": "1 Np at 2.12 Å, 3 Sr (1 at 2.44 and 2 at 2.79 Å) and 2 Cs at 3.29 Å"}, "shortest_distances_of_other_pairs_Å": {"Sr–Np": 3.4, "Cs–Sr": 3.89, "Cs–Np": 3.91, "Sr–Sr": 3.96}, "lowest_mixture_of_other_formulas": [{"formula": "Sr2NpO4", "space_group": "Pbam", "share_of_atoms": 0.389, "formation_energy_eV_per_atom": -3.36, "structure_is_from": "OQMD"}, {"formula": "Cs4NpO5", "space_group": "I4/m", "share_of_atoms": 0.278, "formation_energy_eV_per_atom": -2.3, "structure_is_by_analogy": true}, {"formula": "Sr3NpO6", "space_group": "R-3", "share_of_atoms": 0.278, "formation_energy_eV_per_atom": -3.249, "structure_is_from": "Alexandria"}, {"formula": "SrO", "space_group": "Fm-3m", "share_of_atoms": 0.056, "formation_energy_eV_per_atom": -3.05, "structure_is_from": "the Materials Project"}], "energy_above_that_mixture_meV_per_atom": 21}, "notes_on_the_results": {"notes": ["Through its 7 O, Sr shares faces with 2 Np, edges with 6 Sr, and corners with 1 Sr and 2 Np. Through its 6 O, Np shares faces with 4 Sr, and corners with 4 Sr and 2 Np (Np–O–Np 180°). That count leaves out Cs.", "Occupations of the f shells' natural orbitals, out of 1 for each spin, with U = 1 eV on Np: Np, majority 0.99 × 2, 0.34, 0.28, 0.15, 0.11, 0.09 and minority 0.21, 0.18, 0.15, 0.09, 0.08, 0.05, 0.00. These 5f orbitals are found without spin–orbit coupling, which would mix them, so the real states are combinations of them.", "The electrons with a U may settle in several states, and this is the lowest that a search found in this cell."]}, "run_times": {"relaxation_and_ground_state": ["The learned potential PET-OMat, first guess at the structure, which DFT may not use (9 atoms): 12 s on 4 vCPUs (AMD EPYC).", "r²SCAN+U single point, 15 runs: from 10 s (9 atoms, 72 k-points, light settings) to 72 s (9 atoms, 288 k-points, spin-polarised) on 4 vCPUs (Intel Xeon), summing to 7.3 min.", "r²SCAN+U single point, 2 runs (spin-polarised): 28 s (9 atoms, 72 k-points) and 46 s (18 atoms, 144 k-points) on 16 vCPUs (Intel Xeon).", "r²SCAN+U search for the lowest filling of the orbitals, 2 runs (spin-polarised, light settings): 18 s (18 atoms, 12 k-points) and 20 s (9 atoms, 16 k-points) on 4 vCPUs (Intel Xeon).", "r²SCAN+U relaxation (9 atoms, 72 k-points, spin-polarised, 7 steps): 1.7 min on 4 vCPUs (Intel Xeon).", "r²SCAN+U single point with band energies, 2 runs (18 atoms, 144 k-points, spin-polarised): 57 s (bands at 88 k-points) and 1.7 min (bands at 37 k-points) on 16 vCPUs (Intel Xeon).", "r²SCAN+U single point with band energies (18 atoms, 18 k-points, bands at 11 k-points, spin-polarised): 53 s on 4 vCPUs (Intel Xeon).", "r²SCAN+U+SOC single point with band energies, 2 runs (18 atoms, 18 k-points): 1.7 min (bands at 11 k-points) and 12 min (with a search for the band edges over many further k-points) on 16 vCPUs (Intel Xeon).", "Together these used 5.3 vCPU-hours."]}}